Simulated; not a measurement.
{"step": "CNC(CH2)NC* → CH2CNC* + CN*", "face": "Co(0001)", "about": "Part of a network of reactions for the thermal atomic layer deposition of Co on itself. The slab was cut from the crystal at rev-vdW-DF2's lattice (a = 2.478, c = 4.003 Å), and is 6.0 Å thick, with its lowest 50% of atoms held. It's a magnet in rev-vdW-DF2, with up to 1.7 μB on an atom, and the learned potentials that proposed its structures take no spin. In rev-vdW-DF2's tests of this slab with Cl, CO and an adatom, a finer k-mesh than the energies' moved an energy of adsorption by up to 0.02 eV (1.2%), a wider cell (where the site was the same) by 0.01 eV (0.7%), and more held layers by 0.02 eV (0.9%), where the percentages are of those energies' mean size. r²SCAN+rVV10 makes the clean slab a stronger magnet than rev-vdW-DF2 does (1.80 μB an atom against 1.67), and can stand apart on it: counted from CH₄ and H₂, it puts a C atom 0.67 eV higher, against at most 0.13 on the pure metals without spin.", "method": "Plane-wave PAW DFT in our DFT code. rev-vdW-DF2 made the structures and vibrations, from starts that learned potentials proposed, and r²SCAN+rVV10, optB88-vdW and RPBE are single points on those structures. optB88-vdW is close kin to rev-vdW-DF2, so their agreement shows little, and RPBE has no dispersion, so it binds large fragments too weakly. A star marks what is adsorbed. Each fragment is alone in its cell on a clean face, where a film that grows is crowded and rough. Energies are electronic, with no zero-point energy unless they say so. The slab is Co64, with its lowest 32 atoms held, in a cell of 0.85 nm² by 22.5 Å, with a dipole correction. Its k-mesh is 2×2 shifted for structures and 3×3 shifted for energies, which are extrapolated from a Gaussian smearing of 0.2 eV. Each energy had a search for lower electronic states. rev-vdW-DF2's also tested for a magnet, and the other methods have spin only where it found one. Wavenumbers are with the slab held still, so by the reduced mass the stretch of a bond to one of its atoms is too low, by up to about half where that atom is much the lighter. Reactants and products are each at their lowest found, and apart, from runs that aren't among those timed here. Atoms count as bonded within 1.22 times the sum of their covalent radii plus 0.1 Å, and hollows of different stacking aren't told apart.", "search": "The learned potential PET-MAD began 18 scans and 40 guesses with the bonds half made, and refined the lowest, which it also tried at 24 other places. Another learned potential climbed from 32 copies of the lowest tops. DFT tried 3 of the lowest paths, and a lower one may exist. Moves between sites and conformers are taken to be faster than the step. One calculator jumped between all these structures, which is the likely cause of any warning on its trajectory's energy.", "known_errors": ["Against 15 barriers of small molecules on Ru, Rh, Ir and NiAl, derived from measurements (three are those of functionals that match molecular beams, one of them RPBE), the mean absolute error was 0.41 eV (46% of the mean size) in rev-vdW-DF2, 0.50 (55%) in r²SCAN+rVV10, 0.35 (39%) in optB88-vdW and 0.16 (18%) in RPBE. On average rev-vdW-DF2 put the 7 from the gas 0.56 eV (77%) too low, the 5 splittings on the surface 0.29 eV (31%) too low and the 3 recombinations 0.28 eV (22%) too high. In rev-vdW-DF2, 29 differences between them of over 0.2 eV (0.87 on average) were 58% off, and 86% had the right sign. So rev-vdW-DF2 missed our pass mark (0.2 eV and 25%, with differences under 50% off and 85% right in sign). RPBE met it. Trends between faces are barely tested. No measured case had a halogen, a precursor or a large ligand, or was on Mo or a silicide.", "A random 162 steps were searched again on PET-MAD alone, about three times as hard and from another seed. In rev-vdW-DF2 its top was over 0.1 eV lower (about 14% of a typical barrier) in 24, and that much higher in 11. Only 10 of the lower ones were converged saddles that lead to the products, and those were at most 0.5 eV lower.", "As a test of the program alone, VASP made r²SCAN+rVV10 single points on the same structures for 1099 steps of smaller fragments without spin. Its barriers differed from our DFT code's by a mean 0.004 eV (0.6% of their mean size), and by at most 0.03."], "outcome": "The top is a saddle that was converged on DFT's forces, with a negative curvature along its mode. DFT relaxations from its two sides gave the structures before and after it. Those could stop at 0.05 eV/Å, so either may be a shelf and no true minimum.", "top_above_the_reactants_eV": {"rev-vdW-DF2": 1.16, "r²SCAN+rVV10": 1.3, "optB88-vdW": 1.28, "RPBE": 1.76, "range": "0.60 eV, 44% of their mean size (0.14 eV without RPBE)"}, "reaction_energy_eV": {"rev-vdW-DF2": 0.28, "r²SCAN+rVV10": 0.17, "optB88-vdW": 0.38, "RPBE": 0.86, "range": "0.69 eV, 163% of their mean size (0.21 eV without RPBE)", "signs": "agree"}, "rates": {"about": "By transition-state theory, at kT/h over the highest in free energy of the top and the two sides, with no tunnelling, diffusion or count of equivalent paths. Where two fragments meet, a constant is per site, and is to be multiplied by both coverages. The adsorbate's atoms vibrate harmonically on a rigid slab, with imaginary modes and those under 50 cm⁻¹ raised to that, which understates the entropy of what is loosely bound.", "°C": [200, 300, 400], "forward": {"rev-vdW-DF2_zero_point_change_to_the_top_eV": -0.1, "rev-vdW-DF2_prefactor_over_the_top_at_300_°C_per_s": "1.1e+12", "log10_rate_constant_per_s": {"rev-vdW-DF2": [0.7, 2.7, 4.1], "r²SCAN+rVV10": [-0.8, 1.5, 3.1], "optB88-vdW": [-0.6, 1.6, 3.2], "RPBE": [-5.8, -2.6, -0.4], "range": [6.5, 5.3, 4.5], "range_without_RPBE": [1.5, 1.2, 1.0]}}, "backward": {"rev-vdW-DF2_zero_point_change_to_the_top_eV": 0.01, "rev-vdW-DF2_prefactor_over_the_top_at_300_°C_per_s": "3.0e+12", "log10_rate_constant_per_s": {"rev-vdW-DF2": [3.0, 4.7, 5.8], "r²SCAN+rVV10": [0.3, 2.4, 3.9], "optB88-vdW": [2.8, 4.5, 5.7], "RPBE": [2.7, 4.4, 5.6], "range": [2.7, 2.3, 1.9], "range_without_RPBE": [2.7, 2.3, 1.9]}}}, "in_rev-vdW-DF2": {"apart": {"CNC(CH2)NC*": "C to 3 Co (×2)", "CN*": "C to 3 Co; N to 3 Co", "CH2CNC*": "C to 3 Co (×2); N to 1 Co; C to 1 Co"}, "along_the_path": {"before": {"eV_against_the_top_on_the_structures_mesh": -1.02, "parting_N2–C3_Å": 1.39, "bonded": "C to 3 Co (×2); N to 1 Co (×2); C to 1 Co"}, "top": {"eV_against_the_top_on_the_structures_mesh": 0.0, "parting_N2–C3_Å": 1.98, "bonded": "C to 3 Co (×3); N to 1 Co (×2); C to 1 Co"}, "after": {"eV_against_the_top_on_the_structures_mesh": -0.58, "parting_N2–C3_Å": 2.99, "bonded": "C to 3 Co (×3); N to 3 Co; C to 1 Co; N to 1 Co"}}, "at_the_top": {"bonds_to_the_slab_Å": {"C1–Co(s)": [1.89, 1.91, 2.04], "N2–Co(s)": [2.06], "C3–Co(s)": [2.04, 2.26, 2.26], "C4–Co(s)": [2.06], "N7–Co(s)": [2.02], "C8–Co(s)": [1.86, 1.89, 1.94]}, "own_bonds_Å": {"C1–N2": 1.25, "C3–C4": 1.42, "C4–H5": 1.1, "C4–H6": 1.09, "C3–N7": 1.38, "N7–C8": 1.34}, "bader_charge_e": -1.47, "bader_charges_e": {"C1": 0.28, "N2": -1.01, "C3": 0.26, "C4": -0.12, "H5": 0.06, "H6": 0.06, "N7": -1.08, "C8": 0.07}, "work_function_eV": {"clean": 5.21, "with_it": 5.29}, "d_band_centre_of_the_bonded_atoms_when_clean_eV": -1.39, "moment_of_the_cell_μB": {"clean": 106.89, "with_it": 103.25}, "largest_move_of_a_slab_atom_Å": 0.16, "wavenumbers_cm-1": "385i 157 216 231 275 291 340 377 415 438 454 485 490 595 627 856 868 1004 1197 1270 1392 1502 2995 3078", "structure_Å": "C1 0.00 0.00 1.35; N2 -0.77 -0.67 2.08; C3 -2.55 0.09 1.69; C4 -3.63 -0.73 2.14; H5 -4.42 -0.24 2.72; H6 -3.37 -1.74 2.49; N7 -2.45 1.45 1.91; C8 -1.52 2.14 1.24; Co(s) -1.49 -0.72 0.14; Co(s) 1.12 -0.70 0.00; Co(s) -0.13 1.48 0.14; Co(s) -3.95 -0.72 0.11; Co(s) -2.78 1.48 -0.08; Co(s) -1.44 3.61 0.10"}}, "run_times": ["a search for a fragment's poses with the learned potential PET-MAD (72 atoms): 593 s on 16 vCPUs (Intel Xeon).", "a search for a step's saddles with the learned potential PET-MAD (72 atoms): 502 s on 16 vCPUs (Intel Xeon).", "rev-vdW-DF2 search for a saddle and its ends in our DFT code, with the learned potential PET-MAD choosing the steps, 2 runs (72 atoms): 716 to 876 s each on 16 vCPUs (AMD EPYC).", "rev-vdW-DF2 relaxation of a slab in our DFT code (64 atoms): 82 s on 16 vCPUs (Intel Xeon).", "rev-vdW-DF2 single point on a slab in our DFT code, with a search for lower electronic states, 3 runs (64 to 72 atoms): 138 to 294 s each on 16 vCPUs (Intel Xeon).", "r²SCAN+rVV10 single point on a slab in our DFT code, with a search for lower electronic states, 2 runs (64 to 72 atoms): 241 to 392 s each on 16 vCPUs (AMD EPYC).", "optB88-vdW single point on a slab in our DFT code, with a search for lower electronic states, 2 runs (64 to 72 atoms): 277 to 280 s each on 16 vCPUs (AMD EPYC, Intel Xeon).", "RPBE single point on a slab in our DFT code, with a search for lower electronic states, 2 runs (64 to 72 atoms): 124 to 381 s each on 16 vCPUs (AMD EPYC, Intel Xeon).", "searches for saddles and their ends with a learned potential, and not DFT (72 atoms): 18 s on one shared H100.", "rev-vdW-DF2 force constants of an adsorbate by finite differences in our DFT code, 2 runs (72 atoms): 1,042 to 1,684 s each on 16 vCPUs (Intel Xeon)."]}